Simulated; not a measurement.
{"formula": "Cs2Mo4O13", "space_group": "P-1", "property": "orbital make-up of the electronic states", "method": {"name": "r²SCAN, with Löwdin's projections of the states", "program": "our DFT code", "known_error": "In our tests on 61 crystals, our DFT code and VASP agreed within 0.05 eV on a centre and 1 point on a share nine times in ten, but another choice of orbitals often changes a share by 10 to 60% of itself, and typically moves a centre by 0.1 eV, or by 0.3 for an early metal's d and 0.7 for a metal's p."}, "notes": ["Our DFT code projects the states on free atoms' orbitals, made orthogonal by Löwdin's method, and our own script averages over energy, so counts and shares are approximate.", "A shell's centre is the mean energy of the middle 80% of its filled states, over all its element's atoms, and its marks are the means around their 10% and 90% points. Its count includes its share of the bonds, so a formally empty shell has one too.", "What a shell has below the lowest energy that is counted, as in the 2s bands of N, O and F, is left out, so its count can be short.", "Energies are from the valence-band top, and states are counted down to −12 eV, or −17 for Cs 5p. A shell may have gaps between its marks, so its centre is a mean and needn't be a level. Weight in a distant band can pull a mark far out, and the centre too.", "The shares of the highest filled and the lowest empty state are means over any states that are degenerate with them. Those within 0.3 eV can differ, since a flatter band nearby can outweigh that state.", "The rest of the states lies in shells that aren't named, such as most elements' outer s, or in no orbital, as between the atoms. Most metals' empty p shells aren't projected on, so their neighbours' counts and shares take in part of that weight.", "The empty d shell of Cs isn't projected on, so the other atoms' shares take in part of that weight.", "These states are calculated without spin–orbit coupling, which would split Cs 5p.", "The remaining notes are on the crystal's structure and ground state.", "In a wide-gap oxide of Ti, V, Nb, Ta, Mo or W, the gap in r²SCAN is typically 0 to 15% below the measured edge of absorption, by our tests."], "structure": {"cell": {"a": 8.457, "b": 8.734, "c": 10.479, "alpha": 106.52, "beta": 103.52, "gamma": 109.4}, "sites": [["Cs", "2i", 0.0767, 0.1257, 0.3046], ["Cs", "2i", 0.3518, 0.8078, 0.5845], ["Mo", "2i", 0.1213, 0.4387, 0.7328], ["Mo", "2i", 0.1486, 0.7125, 0.0511], ["Mo", "2i", 0.4643, 0.2852, 0.965], ["Mo", "2i", 0.4963, 0.5815, 0.2866], ["O", "2i", 0.0035, 0.7818, 0.3725], ["O", "2i", 0.0129, 0.5416, 0.6567], ["O", "2i", 0.0148, 0.7781, 0.9539], ["O", "2i", 0.0183, 0.4318, 0.8859], ["O", "2i", 0.2754, 0.8971, 0.2058], ["O", "2i", 0.2987, 0.7003, 0.9316], ["O", "2i", 0.3115, 0.4921, 0.6647], ["O", "2i", 0.3498, 0.0679, 0.8534], ["O", "2i", 0.3504, 0.3963, 0.872], ["O", "2i", 0.3508, 0.4845, 0.3586], ["O", "2i", 0.3594, 0.6173, 0.138], ["O", "2i", 0.3864, 0.2027, 0.5902], ["O", "2i", 0.392, 0.3068, 0.1094]], "relaxed_in": "r²SCAN", "starting_structure": "a calculated one from the Materials Project"}, "values": {"filled_shells": {"Cs 5p": {"electrons_per_atom": 6.0, "centre_eV": -5.4, "lower_mark_eV": -5.7, "upper_mark_eV": -4.1}, "Mo 4d": {"electrons_per_atom": 3.4, "centre_eV": -3.57, "lower_mark_eV": -5.1, "upper_mark_eV": -2.2}, "O 2p": {"electrons_per_atom": 4.7, "centre_eV": -1.95, "lower_mark_eV": -4.5, "upper_mark_eV": -0.3}}, "shares_within_0.3_eV_of_the_valence_band_top_percent": {"O 2p": 97, "Mo 4d": 1, "the rest": 2}, "shares_within_0.3_eV_of_the_conduction_band_bottom_percent": {"Mo 4d": 63, "O 2p": 32, "the rest": 5}, "shares_of_the_highest_filled_state_percent": {"O 2p": 98, "the rest": 2}, "shares_of_the_lowest_empty_state_percent": {"Mo 4d": 64, "O 2p": 30, "the rest": 6}}, "ground_state": {"method": "r²SCAN", "program": "our DFT code", "energy_above_hull_meV_per_atom": 3, "magnetic_order": "none"}, "notes_on_the_results": {"notes": ["The highest energy at which Cs 5p holds most of the states is −5.16 eV, with no empty range between that and the next filled states."]}, "run_times": {"this_property": ["Our DFT code, r²SCAN single point with density of states (38 atoms, 48 k-points, 384-point k-mesh for the density of states): 4.3 min on 16 vCPUs (AMD EPYC)."]}}